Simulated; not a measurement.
{"formula": "Zn", "space_group": "P6_3/mmc", "property": "the optical frequencies, with the atoms that move in each", "method": {"name": "lattice dynamics at Γ, starting from the crystal as relaxed in r²SCAN0", "program": "our DFT code", "run_in": "r²SCAN0", "as_run": ["Our DFT code calculated the vibrations at Γ from displacements in r²SCAN0, for the relaxed crystal. No second code here has checked a metal's vibrations in a hybrid."], "in_general": "The harmonic frequencies at the zone centre of the primitive cell are calculated in the ground state's own method and magnetic order, for a metal or an insulator. They leave out the longitudinal shift, anharmonicity and the rest of the zone, so they can't show that a crystal is stable. Against 15 or more crystals' measurements, r²SCAN's and HSE06's highest frequency was typically 2 or 3% off, more if soft. Our DFT code gives the force constants, or VASP the forces on displaced atoms, from which our own scripts take them. The scripts impose the crystal's symmetry and the acoustic sum rule, and find the modes."}, "structure": {"cell": {"a": 2.613, "c": 5.001}, "sites": [["Zn", "2c", "1/3", "2/3", 0.25]], "relaxed_in": "r²SCAN0", "starting_structure": "a measured one from the Crystallography Open Database"}, "values": {"lowest_optical_vibration_at_Γ_in_cm⁻¹": 69, "highest_vibration_at_Γ_without_the_longitudinal_shift_in_cm⁻¹": 131}, "notes_on_the_results": {"notes": ["Our DFT code calculated the vibrations at Γ from displacements in r²SCAN0, for the relaxed crystal. No second code here has checked a metal's vibrations in a hybrid.", "Optical vibrations at Γ in cm⁻¹: 69 (×2), 131.", "The root mean square of all the frequencies at Γ, with the three acoustic ones as zero, is 67 cm⁻¹."]}, "run_times": {"this_calculation": ["Our DFT code, r²SCAN0 finite-difference Γ-point phonons with their ground state (2 atoms, 8,125 k-points): 8.0 min on 32 vCPUs (Intel Xeon).", "Our DFT code, r²SCAN single point with band energies (2 atoms, 1,800 k-points, bands at 479 k-points): 3 s on 4 vCPUs (AMD EPYC).", "Together these used 4.3 vCPU-hours."]}}